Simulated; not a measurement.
{"formula": "Pd4Cu5Al", "space_group": "P-1", "property": "optical response and colour of a metal", "method": {"name": "r²SCAN", "program": "dft", "known_error": "In our tests on 21 metals, its reflectance near 633 nm missed the measured one by 4 percentage points in the median, but by 19 to 28 in copper, TiN and AuAl₂, and in an earlier test by 38 in VN."}, "notes": ["The spectrum is that of independent particles, without local fields or spin–orbit coupling. The free electrons' damping isn't calculated, but taken as 0.1 eV. The transitions between bands are smeared by 0.1 eV, and their lifetimes, which would smooth peaks and dips, are left out.", "A reflectance is a flat surface's at normal incidence, and the colour is that of its mirror reflection in daylight. They and ε are means over polarisations. The film is free-standing and has that mean ε, and the sunlight is AM1.5G. The sphere is far smaller than the wavelength, and a value for a range is a mean over photon energy.", "r²SCAN puts the filled d bands of Cu too high, so any transitions from them begin too low, in a true metal by some tenths of an eV.", "The lowest plasmon is taken as the first energy at which ε₁ rises through zero with an ε₂ under 2, or under 5 if that zero is sharp."], "structure": {"cell": {"a": 4.367, "b": 5.238, "c": 6.165, "alpha": 75.86, "beta": 73.73, "gamma": 80.55}, "sites": [["Pd", "2i", 0.1849, 0.7934, 0.6126], ["Pd", "2i", 0.3828, 0.5997, 0.1999], ["Cu", "1a", 0, 0, 0], ["Cu", "2i", 0.2131, 0.2871, 0.603], ["Cu", "2i", 0.4108, 0.0893, 0.1962], ["Al", "1c", 0, 0.5, 0]], "relaxed_in": "r²SCAN", "starting_structure": "a calculated one from the Alexandria database"}, "values": {"unscreened_plasma_energy_of_free_electrons_eV": 6.03, "least_unscreened_plasma_energy_over_polarisations_eV": 5.28, "polarisation_of_plasmon_and_onset": "in the direction in which the crystal conducts best", "lowest_plasmon_eV": null, "interband_onset_eV": null, "reflectance_percent": {"450 nm": 57, "550 nm": 62, "633 nm": 65, "650 nm": 65}, "permittivity_at_633_nm": {"ε1": -10, "ε2": 19}, "interband_ε2": {"0.5 eV": 44, "0.75 eV": 17, "1 eV": 19, "1.25 eV": 25, "1.5 eV": 24, "2 eV": 17, "3 eV": 9.4, "5 eV": 5.1}, "plasmonic_quality_−ε1/ε2_at_633_nm": 0.54, "colour_CIELAB": {"L*": 83, "a*": 1, "b*": 5, "C*": 5}, "sunlight_absorbed_by_an_opaque_piece_percent": 33, "daylight_through_a_10_nm_film_percent": 26, "width_of_hyperbolic_range_eV": 0.0, "absorption_of_a_small_sphere_in_water_um2_per_um3": {"400 to 700 nm": 20, "700 to 1350 nm": 4.8}, "mean_interband_ε2_from_800_to_2500_nm": 23}, "ground_state": {"method": "r²SCAN", "program": "dft", "energy_above_hull_meV_per_atom": 30, "magnetic_order": "none"}, "notes_on_the_results": {"notes": ["The free electrons' plasma energy is 6.03 eV (7.0 at 39° from a, 5.7 at 34° from c and 5.3 at 47° from b). The plasmon is given for light polarised in the direction in which the crystal conducts best. That polarisation's ε₁ first rises through zero at 6.99 eV, but with an ε₂ of 3.5 that is too damped to count as a plasmon. With such a loss a zero counts only if its width is under a fifth of its energy, and this one's width is more than that energy. That polarisation has no plasmon up to 24 eV.", "Up to 8 eV, the mean ε₂ of the transitions between bands has a local peak of 25 at 1.4 eV. For light polarised in the direction in which the crystal conducts best, the ε₂ of the transitions between bands is already over 1 at 0.3 eV, the lowest energy that is looked at, so no onset is given.", "At 633 nm, depending on the polarisation, the reflectance runs from 63 to 66%, a contrast of 4 points by the unrounded values.", "The absorption of a small sphere of it in water has no strong, clear peak between 0.5 and 5 eV, but rises to 74 μm² per μm³ by 5 eV. The sphere's plasmon needs ε₁ near −3.5 and a small ε₂.", "From 4.94 eV to 5.58 eV, ε₁ is negative for one polarisation and positive for another, and that is the widest of several such stretches. But to count as hyperbolic it has to be larger in size than ε₂ in both, and no such range is 0.05 eV wide. Within that stretch it comes nearest at 5.20 eV, where ε is −0.50 + 5.4i at 9° from a and 0.27 + 5.2i at 12° from b."]}, "run_times": {"this_property": ["r²SCAN single point with independent-particle optics (10 atoms, 486 k-points, 149 bands, k·p interpolation between the k-points): 2.2 min on 16 vCPUs (AMD EPYC)."]}}